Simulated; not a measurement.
{"formula": "Ba2V2Te2O11", "space_group": "P2_1/m", "property": "an insulator's optical gap, which is its quasiparticle gap less the exciton's binding", "method": {"name": "G₀W₀ with the Bethe–Salpeter equation, starting from the crystal as relaxed in r²SCAN", "program": "dft", "as_run": ["Optical gap by G₀W₀ and the Bethe–Salpeter equation, in the DFT code, from r²SCAN's states on its structure from r²SCAN. Spin–orbit coupling, phonons and the ions' screening are left out."], "by_quantity": ["optical gap: G₀W₀ and the Bethe–Salpeter equation, for the lowest exciton, which may be dark or indirect"], "in_general": "The lowest singlet exciton's binding energy is taken off G₀W₀'s gap from r²SCAN. Spin–orbit coupling, phonons and the ions' screening are left out. The result missed 45 measured optical gaps above 3 eV by 0.4 eV on average, against HSE06's 0.8. It averaged 0.3 eV too low above 5 eV. Those tests extrapolated the basis, where this calculation takes the DFT code's correction for it, and their errors needn't hold where compact d or f levels form a band edge. The DFT code calculates the quasiparticle levels and solves the equation. Our own scripts extrapolate both in k-points, apply the DFT code's correction for the incomplete basis, subtract the binding from the gap, and use the Wannier–Mott formula for an exciton that is too wide.", "caveats": ["No parameter was fitted to measurement, but r²SCAN is G₀W₀'s usual start here because it came nearest to measured gaps in tests, which may have included this crystal."]}, "notes": ["Optical gap by G₀W₀ and the Bethe–Salpeter equation, in the DFT code, from r²SCAN's states on its structure from r²SCAN. Spin–orbit coupling, phonons and the ions' screening are left out."], "caution": "Some of these results are doubtful; see the notes after them.", "structure": {"cell": {"a": 7.525, "b": 7.684, "c": 9.629, "beta": 93.81}, "sites": [["Ba", "2e", 0.1313, 0.25, 0.3556], ["Ba", "2e", 0.8662, 0.25, 0.9275], ["V", "2e", 0.3887, 0.25, 0.0754], ["V", "2e", 0.6854, 0.25, 0.5131], ["Te", "4f", 0.289, 0.0359, 0.7382], ["O", "2e", 0.1959, 0.25, 0.6464], ["O", "2e", 0.3385, 0.25, 0.8896], ["O", "2e", 0.4846, 0.25, 0.4346], ["O", "2e", 0.6145, 0.25, 0.1175], ["O", "2e", 0.6787, 0.25, 0.6832], ["O", "4f", 0.082, 0.5195, 0.8195], ["O", "4f", 0.1949, 0.5676, 0.5507], ["O", "4f", 0.2957, 0.0751, 0.1422]], "relaxed_in": "r²SCAN", "starting_structure": "a measured one from the Crystallography Open Database"}, "values": {"optical_gap_by_G₀W₀_and_the_Bethe–Salpeter_equation_in_eV": 3.5, "energy_of_the_lowest_direct_exciton_by_G₀W₀_and_the_Bethe–Salpeter_equation_in_eV": 3.5, "excess_of_the_least_direct_gap_over_the_band_gap_by_G₀W₀_before_the_exciton_in_eV": 0, "binding_energy_of_the_exciton_that_the_optical_gap_counts_in_eV": 1.69, "band_gap_by_G₀W₀_before_the_exciton_in_eV": 5.19, "is_found_to_have_a_dark_or_weak_lowest_exciton_with_no_bright_line_within_0.4_eV_(counted_as_no_if_its_brightness_isn't_calculated)": true}, "notes_on_the_results": {"notes": ["Band gap by G₀W₀: 5.19 eV, direct, at the zone-boundary point k = (0.5, 0, −0.5). Other k-points, in another valley or along a flat band, lie so near an edge in energy that whether the gap is direct is too close to tell. Taken at face value, the valence band is 0.03 eV lower at the zone-boundary point k = (0.5, 0, 0) than at the zone-boundary point k = (0.5, 0, −0.5), and the conduction band is 0.04 eV higher at the zone-boundary point k = (0.5, 0, 0) than at the zone-boundary point k = (0.5, 0, −0.5). In r²SCAN the valence-band top is at the zone-boundary point k = (0.5, 0, 0), where G₀W₀'s band is too near its own top to tell which is higher. Here k is in the reciprocal axes of the conventional cell.", "On r²SCAN's bands, all moved by one shift, the equation binds the lowest singlet exciton by 1.79 eV below the least direct gap, with an electronic permittivity of 3.47 in the random-phase approximation, after numerical corrections to the 1.75 and 1.75 eV that meshes of 16 and 32 k-points give. On G₀W₀'s own levels, by a run on a coarse mesh, that becomes 1.69 eV.", "The lowest singlet is weak, with an oscillator strength of about 0.012 per nm³, under the 0.1 that counts as bright. It sets the optical gap all the same, since it can still absorb a little, by itself or with a phonon. The first bright line lies about 656 meV above it.", "Optical gap: 3.50 eV, with a numerical error of about 0.26 eV. That error's share from the basis isn't measured for this crystal, but is taken as 40% of G₀W₀'s correction for it, and at least 0.25 eV.", "The compact d levels of V converge very slowly with the basis in GW, so where they form a band edge, the gap rests on the DFT code's correction for that basis, and may be off by a few tenths of an eV. But its accuracy isn't established for V, where the error may be larger. Spin–orbit coupling changes r²SCAN's gap by under 0.02 eV, which isn't included."], "on_the_method": {"caveats": ["The compact d levels of V converge very slowly with the basis in GW, so where they form a band edge, the gap rests on the DFT code's correction for that basis, and may be off by a few tenths of an eV. But its accuracy isn't established for V, where the error may be larger."], "uncertainty_of_the_calculation": {"optical gap": "0.26 eV"}}}, "run_times": {"this_calculation": ["G₀W₀@r²SCAN quasiparticle energies with their ground state (34 atoms, 4 k-points, 1,405 bands, 100 eV screening cutoff): 69 s on 16 vCPUs (Intel Xeon).", "G₀W₀@r²SCAN quasiparticle energies with their ground state (34 atoms, 12 k-points, 1,405 bands, 100 eV screening cutoff): 38 s on 60 vCPUs (AMD EPYC).", "G₀W₀@r²SCAN quasiparticle energies without the basis correction, with their ground state (34 atoms, 12 k-points, 1,405 bands, 100 eV screening cutoff): 3.5 min on 16 vCPUs (Intel Xeon).", "G₀W₀@r²SCAN quasiparticle energies with the basis correction, with their ground state (34 atoms, 12 k-points, 874 bands, 101 eV screening cutoff): 3.3 min on 16 vCPUs (Intel Xeon).", "r²SCAN single point with band energies, 4 runs (34 atoms): from 7 s (3×3×3 k-mesh, bands at 3 k-points) to 26 s (72 k-points, bands at 53 k-points) on 16 vCPUs (AMD EPYC), summing to 65 s.", "r²SCAN DFPT permittivity and Born charges with their ground state (34 atoms, 24 k-points, 96-point k-mesh for the field's response in a reduced basis): 5.5 min on 16 vCPUs (AMD EPYC).", "BSE@r²SCAN singlet and triplet excitons with their ground state and RPA screening, 3 runs (34 atoms, 41 valence and 12 conduction bands, 446 empty bands in the screening, 50 eV screening cutoff): from 4.0 min (16 k-points) to 8.6 min (32 k-points) on 16 vCPUs (AMD EPYC), summing to 17 min.", "BSE@r²SCAN singlet and triplet excitons with their ground state and RPA screening (34 atoms, 16 k-points, 57 valence and 35 conduction bands, 1,456 empty bands in the screening, 110 eV screening cutoff): 18 min on 32 vCPUs (AMD EPYC).", "BSE@G₀W₀@r²SCAN singlet exciton with its quasiparticle energies and ground state (34 atoms, 16 k-points, 41 valence and 12 conduction bands, 1,261 empty bands in the screening, 100 eV screening cutoff): 36 min on 16 vCPUs (AMD EPYC).", "r²SCAN+SOC single point with band energies (34 atoms, 3×3×3 k-mesh, with a search for the band edges over many further k-points): 32 s on 16 vCPUs (AMD EPYC).", "Together these used 29 vCPU-hours."]}}